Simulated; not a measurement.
{"formula": "Sr13Al14", "space_group": "C2/m", "property": "relaxed structure and formation energy", "method": {"name": "r²SCAN", "program": "dft", "known_error": "On alloys and other crystals with few anions or none in our tests, it missed measured formation enthalpies by 0.05 eV per atom and volumes by 1.5% on average. Its competing phases and elements may have used any of our builds. Put on one zero, their energies agreed within 0.13 meV per atom in nine of ten, but about one magnetic run in fifty ended in another state."}, "notes": ["A learned potential took the relaxation's first steps, and DFT finished it. No distortion of lower symmetry was looked for, except any that an order of spins or orbitals brings, so the crystal may be unstable against one.", "The hull is built from a list of measured and predicted phases of these elements, in the same method. Most of those were relaxed by a learned potential and then loosely by DFT, which in a few left the potential's cell as it was.", "The states at the Fermi level are averaged over about 0.1 eV.", "A label such as Sr1 counts that element's sites, in the structure's order.", "The formation energy is relative to fcc Sr (ferromagnetic in r²SCAN, unlike the real metal; the moments lower that metal by about 8 meV per Sr atom) and fcc Al.", "Our list of phases has no other structure of this formula, so none was compared."], "caution": "Some of these results are doubtful; see the notes after them.", "values": {"formation_energy_eV_per_atom": -0.239, "energy_above_hull_meV_per_atom": 27, "cohesive_energy_eV_per_atom": 2.97, "band_gap_eV": 0.0, "states_at_fermi_level_per_eV_per_atom": 0.4, "unenhanced_sommerfeld_coefficient_mJ_per_K2_per_mol_of_atoms": 0.94, "density_g_per_cm3": 3.12, "volume_Å3_per_atom": 29.89, "magnetic_order": "ferromagnetic", "kind_of_order_is_decided_in_this_method": false, "net_moment_μB_per_formula_unit": 1.11, "dimensions_of_bonding": 3, "is_polar": false, "nearest_neighbours_Å": {"Al–Al": 2.69, "Sr–Al": 3.31}, "neighbours": {"Sr1": "4 Al (2 at 3.58 and 2 at 3.73 Å) and 8 Sr (4 at 3.74 and 4 at 3.75 Å)", "Sr2": "9 Al at 3.37 to 3.83 Å and 6 Sr (2 at 3.73, 2 at 3.85 and 2 at 3.86 Å)", "Sr3": "10 Al at 3.34 to 3.72 Å and 5 Sr (2 at 3.77, 2 at 3.90 and 1 at 4.02 Å)", "Sr4": "7 Al at 3.31 to 3.72 Å and 6 Sr at 3.73 to 4.26 Å", "Sr5": "8 Al at 3.38 to 3.75 Å and 7 Sr at 3.69 to 4.26 Å", "Al1 and Al6": "3 Al at 2.69 to 2.82 Å and 7 Sr at 3.31 to 3.83 Å", "Al2": "4 Al (2 at 2.73 and 2 at 2.82 Å) and 8 Sr at 3.48 to 3.81 Å [icosahedron]", "Al3 and Al4": "3 Al at 2.73 to 3.03 Å and 7 Sr at 3.37 to 3.67 Å", "Al5": "3 Al (2 at 2.79 and 1 at 2.95 Å) and 8 Sr at 3.60 to 3.72 Å"}, "lowest_mixture_of_other_formulas": [{"formula": "Sr4Al5", "space_group": "P6_3/mmc", "share_of_atoms": 0.583, "formation_energy_eV_per_atom": -0.282, "structure_is_by_analogy": true}, {"formula": "Sr8Al7", "space_group": "P2_13", "share_of_atoms": 0.417, "formation_energy_eV_per_atom": -0.244, "structure_is_from": "the Materials Project"}], "energy_above_that_mixture_meV_per_atom": 27}, "structure": {"cell": {"a": 16.344, "b": 10.233, "c": 10.195, "beta": 108.83}, "sites": [["Sr", "2a", 0, 0, 0], ["Sr", "4i", 0.1975, 0, 0.5843], ["Sr", "4i", 0.4972, 0, 0.3015], ["Sr", "8j", 0.1404, 0.2189, 0.2759], ["Sr", "8j", 0.1473, 0.2021, 0.868], ["Al", "4g", 0, 0.3642, 0], ["Al", "4h", 0, 0.2224, 0.5], ["Al", "4i", 0.0026, 0, 0.6498], ["Al", "4i", 0.267, 0, 0.1651], ["Al", "4i", 0.3443, 0, 0.9411], ["Al", "8j", 0.1546, 0.3684, 0.5844]], "relaxed_in": "r²SCAN", "before_relaxation": {"source": "a guess, made by putting other elements into another crystal's structure, and relaxing or resizing it with learned potentials", "space_group": "C2/m", "cell": {"a": 16.31, "b": 10.314, "c": 10.207, "beta": 108.47}, "sites": [["Sr", "2a", 0, 0, 0], ["Sr", "4i", 0.1977, 0, 0.5812], ["Sr", "4i", 0.4977, 0, 0.3007], ["Sr", "8j", 0.1398, 0.2197, 0.2773], ["Sr", "8j", 0.1477, 0.2032, 0.8661], ["Al", "4g", 0, 0.362, 0], ["Al", "4h", 0, 0.2237, 0.5], ["Al", "4i", 0.0027, 0, 0.6478], ["Al", "4i", 0.265, 0, 0.1658], ["Al", "4i", 0.3467, 0, 0.9392], ["Al", "8j", 0.1554, 0.3686, 0.583]]}}, "notes_on_the_results": {"notes": ["The relaxed crystal is itself among the listed phases, one built by analogy with a form of Ca₁₃Al₁₄.", "The magnetic order is undecided, since a rougher run with opposed spins, which are slight within the atomic spheres, ended near or below parallel spins and wasn't followed up. DFT often gives a metal weak moments that the real one lacks, so this one's may not be real."]}, "run_times": {"relaxation_and_ground_state": ["The learned potential PET-MAD, first guess at the structure, which DFT may not use (27 atoms): 13 s on 4 vCPUs (Intel Xeon).", "r²SCAN single point, 11 runs: from 8 s (27 atoms, 48 k-points, light settings) to 55 s (27 atoms, 5×5×5 k-mesh, spin-polarised) on 16 vCPUs (AMD EPYC), summing to 4.9 min.", "r²SCAN relaxation, 2 runs (27 atoms, 48 k-points, 5 steps): 15 s and 44 s (spin-polarised) on 16 vCPUs (AMD EPYC).", "r²SCAN single point with band energies (27 atoms, 5×5×5 k-mesh, bands at 120 k-points, spin-polarised): 1.9 min on 16 vCPUs (AMD EPYC).", "Together these used 2.1 vCPU-hours."]}}